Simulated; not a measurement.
{"formula": "AmBS3", "space_group": "Pna2_1", "property": "band gap", "method": {"name": "HSE06, without phonons or spin–orbit coupling", "program": "our DFT code", "known_error": "We have no test on such magnets, and in our tests on four magnetic dioxides of actinides HSE06 missed the measured gap by 0.3 eV on average."}, "notes": ["With americium this gap may depend on the code: in our one test, of its diiodide, VASP's was 0.4 eV narrower than our DFT code's.", "HSE06 with spin–orbit coupling isn't set up here for magnets.", "Spin–orbit coupling, which is left out, splits a partly filled f shell, and may change this gap markedly.", "The remaining notes are on the crystal's structure and ground state.", "Nearly all the compounds of Am from which the hull is built are copies of like elements' compounds, so a missing competing phase is likelier than usual.", "A partly filled 5f shell has several states in r²SCAN, and a calculation can end in one that is up to 0.1 eV per atom above the lowest, with another gap and another ranking of the magnetic orders. In our tests against measurement, r²SCAN bound trivalent americium too weakly, by about 0.8 eV for each Am atom, and tetravalent by 0.4. So it can make americium divalent where it really isn't.", "The ground state's moments on americium are the spins alone, without the orbital moments that spin–orbit coupling brings. In trivalent americium, the usual kind, the orbital moment cancels the spin, so americium may really have no moment.", "r²SCAN puts the filled 5f levels of americium too high and the empty ones too low, which can close a gap, and then makes its magnetic order unreliable.", "r²SCAN can give a metal moments that are too large, or that the real one lacks, and can choose the wrong order."], "caution": "The crystal's structure or ground state is in some doubt; see the notes after the results.", "structure": {"cell": {"a": 7.716, "b": 5.886, "c": 8.865}, "sites": [["Am", "4a", 0.117, 0.0827, 0], ["B", "4a", 0.1503, 0.5998, 0.1716], ["S", "4a", -0.0068, 0.4065, 0.5121], ["S", "4a", 0.1703, 0.8421, 0.2971], ["S", "4a", 0.1965, 0.8705, 0.7048]], "relaxed_in": "r²SCAN", "starting_structure": "a guess, made by putting other elements into another crystal's structure, with its cell estimated from like compounds, by learned potentials and a fit to DFT's volumes"}, "values": {"band_gap_eV": 1.63, "gap_type": "direct", "valence_top_at": "Γ", "conduction_bottom_at": "Γ", "least_direct_gap_eV": 1.63, "band_gap_with_spin_orbit_eV": null}, "ground_state": {"method": "r²SCAN", "program": "our DFT code", "energy_above_hull_meV_per_atom": 33, "band_gap_eV": 0.0, "band_gap_with_spin_orbit_eV": 0.0, "magnetic_order": "ferromagnetic"}, "notes_on_the_results": {"notes": ["Both edges belong to the majority spin.", "The structure was relaxed as a metal's, since r²SCAN leaves it no gap.", "The remaining notes are on the crystal's structure and ground state.", "The ground state's bands, in r²SCAN, touch or overlap only slightly, and that functional can close a real gap.", "Spin–orbit coupling takes the ground state's density of states at the Fermi level from 0.16 to 0.41 per eV per atom."]}, "run_times": {"this_property": ["Our DFT code, HSE06 single point with band energies, 2 runs (20 atoms, 54 k-points, bands at 12 k-points, spin-polarised): 16 to 22 min each on 32 vCPUs (Intel Xeon).", "Our DFT code, PBEsol+U single point, 2 runs (20 atoms, 8 k-points, spin-polarised): 20 to 73 s each on 4 vCPUs (Intel Xeon).", "Our DFT code, PBEsol+U search for the lowest filling of the orbitals (20 atoms, 8 k-points, spin-polarised, light settings): 6.5 min on 4 vCPUs (Intel Xeon).", "Together these used 21 vCPU-hours."]}}